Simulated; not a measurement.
{"formula": "BiScS3", "space_group": "R3c", "property": "relaxed structure and formation energy", "method": {"name": "r²SCAN", "program": "dft", "known_error": "On compounds other than oxides and halides in our tests, it missed measured formation enthalpies by 0.06 eV per atom and volumes by 1.6% on average. Its competing phases and elements may have used any of our builds. Put on one zero, their energies agreed within 0.13 meV per atom in nine of ten, but about one magnetic run in fifty ended in another state."}, "notes": ["A learned potential took the relaxation's first steps, and DFT finished it. No distortion of lower symmetry was looked for, except any that an order of spins or orbitals brings, so the crystal may be unstable against one.", "The values with spin–orbit coupling rest on a further run, with no atom moved. All the others leave it out. In our tests on four compounds of Pb, formation energies lay 0.12 eV per atom below measured enthalpies on average without the coupling, and 0.03 below with it.", "The hull is built from a list of measured and predicted phases of these elements, in the same method. Most of those were relaxed by a learned potential and then loosely by DFT, which in a few left the potential's cell as it was.", "In our tests the cohesive energies of 22 transition metals missed by 0.4 eV per atom on average, and a compound carries its elements' errors in proportion.", "Without spin–orbit coupling, which lowers free atoms of Tl, Pb, Bi and Po, the cohesive energy is too high.", "Without spin–orbit coupling, the gap in r²SCAN of a compound of Pb, Bi or Po can be far wider than the real one, as it is in PbTe and Bi₂Te₃.", "With spin–orbit coupling a gap in r²SCAN is usually too narrow, so it needn't be nearer the real one than the gap without."], "structure": {"cell": {"a": 6.83, "c": 17.834}, "sites": [["Bi", "6a", 0, 0, 0], ["Sc", "6a", 0, 0, 0.1996], ["S", "18b", 0.0614, 0.3481, 0.2727]], "relaxed_in": "r²SCAN", "before_relaxation": {"source": "a calculated one, made by putting other elements into a structure from the Materials Project or the Crystallography Open Database and relaxing it with the learned potential PET-OMat", "space_group": "R3c", "cell": {"a": 6.845, "c": 17.998}, "sites": [["Bi", "6a", 0, 0, 0], ["Sc", "6a", 0, 0, 0.1992], ["S", "18b", 0.062, 0.3484, 0.2723]]}}, "values": {"formation_energy_eV_per_atom": -1.274, "energy_above_hull_meV_per_atom": 38, "cohesive_energy_eV_per_atom": 4.31, "band_gap_eV": 1.89, "gap_is_direct": false, "least_direct_gap_eV": 1.92, "density_g_per_cm3": 4.84, "volume_Å3_per_atom": 24.01, "magnetic_order": "none", "formation_energy_with_spin_orbit_eV_per_atom": -1.204, "band_gap_with_spin_orbit_eV": 1.23, "least_direct_gap_with_spin_orbit_eV": 1.27, "dimensions_of_bonding": 3, "is_polar": true, "nearest_neighbours_Å": {"Sc–S": 2.56, "Bi–S": 2.78}, "neighbours": {"Bi": "6 S (3 at 2.78 and 3 at 2.86 Å) [BiS₆ octahedron, angles 79 to 107°]", "Sc": "6 S (3 at 2.56 and 3 at 2.63 Å) [ScS₆ octahedron, angles 84 to 96°]", "S": "2 Sc at 2.56 and 2.63 Å and 2 Bi at 2.78 and 2.86 Å"}, "shortest_distances_of_other_pairs_Å": {"Bi–Sc": 3.56}, "lowest_mixture_of_other_formulas": [{"formula": "Bi2S3", "space_group": "Pnma", "share_of_atoms": 0.5, "formation_energy_eV_per_atom": -0.427, "structure_is_from": "the Materials Project"}, {"formula": "Sc2S3", "space_group": "Fddd", "share_of_atoms": 0.5, "formation_energy_eV_per_atom": -2.197, "structure_is_from": "the Materials Project"}], "energy_above_that_mixture_meV_per_atom": 38}, "notes_on_the_results": {"notes": ["Through its 6 S, Bi shares a face with 1 Sc, edges with 3 Sc, and corners with 6 Bi (Bi–S–Bi 122°) and 3 Sc. Through its 6 S, Sc shares a face with 1 Bi, edges with 3 Bi, and corners with 3 Bi and 6 Sc (Sc–S–Sc 144°).", "The formation energy is relative to rhombohedral Bi, hcp Sc (ferromagnetic in r²SCAN, unlike the real metal; the moments lower that metal by about 40 meV per Sc atom) and orthorhombic S₈.", "Another structure of this formula, one from Alexandria in space group P2_1/m, lies 2 meV per atom below the crystal, which counts as a tie, and its volume is about 8% larger.", "No moments survive from a start with parallel spins.", "The band gap is indirect, from a point near k = (0.14, 0.14, 0) to a point near k = (0.17, 0, 0.17). At their nearest, the two edges' k-points lie 0.15 Å⁻¹ apart. The least direct gap lies at a point near k = (0.17, 0.06, 0.16). Here k is in the reciprocal axes of the conventional cell."]}, "run_times": {"relaxation_and_ground_state": ["r²SCAN single point, 3 runs (10 atoms): from 6 s (3×3×3 k-mesh) to 13 s (196 k-points) on 4 vCPUs (AMD EPYC), summing to 32 s.", "r²SCAN relaxation (10 atoms, 50 k-points, 4 steps): 13 s on 4 vCPUs (AMD EPYC).", "r²SCAN single point with band energies, 3 runs (10 atoms, 50 k-points): from 10 s (bands at 15 k-points) to 16 s (bands at 34 k-points) on 4 vCPUs (AMD EPYC), summing to 40 s.", "r²SCAN+SOC single point with band energies, 2 runs (10 atoms, 3×3×3 k-mesh): 7 s (with a search for the band edges over many further k-points) and 9 s (bands at 13 k-points) on 16 vCPUs (AMD EPYC).", "Together these used 9.9 vCPU-minutes."]}}